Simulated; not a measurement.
{"film": "borophosphosilicate glass with three B and two P to 14 Si", "gas": "H₂S", "bond": "Si–O", "reaction": "Si–O + H₂S → Si–SH + H–O", "method": "Plane-wave PAW DFT in VASP 6.6.1, at Γ, in fixed periodic cells with one molecule and no spin. The learned potential PET-MAD, with D3(BJ), proposed paths from each bond's roomiest sides, chose the bonds that DFT repeats, and chose the optimiser's steps. r²SCAN+rVV10 converged every minimum and saddle on its own forces at 400 eV, and relaxed down both sides of each saddle. Vibrations, and the energies that an outcome or a doubt quotes, are also at those settings. The other energies are single points at those structures, at 600 eV and with harder PAW datasets for most non-metals, in r²SCAN+rVV10, r²SCAN, rev-vdW-DF2 and PBE0-D3(BJ), of which the last three may prefer other structures. The top and the products were also tried as a triplet and with opposed spins, in r²SCAN+rVV10.", "cells": "The film is modelled by 5 periodic cells, with no surface, which were chosen from 12 for a low energy and a wide gap. Each was built from chosen groups, with no dangling bond, by Wooten, Winer and Weaire's bond switching on our own rough springs, at a chosen 2.18 g/cm³, so its chemistry is assumed, and a deposited film has more defects. The learned potential PET-MAD-S 1.6 then relaxed each, with or without a brief anneal, and kept whichever of 40 or more local disturbances lowered it, and r²SCAN+rVV10 relaxed it to zero stress. This record uses 3 of them, with their atoms relaxed again in VASP.", "atoms_in_a_cell": {"Si": 28, "B": 6, "P": 4, "O": 75}, "check_against_measurements": "These reactions missed our check against the literature, which is thin, and covers only H₂O and H₂ at Si–O, Ge–O, Si–Si and Si–N. With zero-point energies, r²SCAN+rVV10's lowest energies of reaction were 0.5 to 1.6 eV under four measured enthalpies, in silica, a sodium silicate and amorphous silicon, with one sign right. That mean error of 1.1 eV, or 530% of their size, misses both our first mark of 35% and the looser 0.3 eV that replaced it. Looking afterwards, we found each measured value between our lowest and typical ones, so these quickly made cells' most strained bonds are probably weaker than those that such measurements see. Only two of three measured orders were right, as H₂ came out harder to free from silicon than from its nitride. Two barriers met their mark of 25% on average, which says little: H₂'s release from silicon was 36% too high, and SiO₂'s typical barrier for H₂O matched a value that a model only extrapolates from the growth of cracks.", "known_errors": "In 14 such reactions of small molecules, all four functionals put the top too low against CCSD(T), by 0.16 to 0.23 eV on average (12 to 18%). So their agreement doesn't bound the error, and a rate may be 10³ to 10⁴ times too high at 25 °C, though tunnelling would raise the true one. Their energies of reaction were 0.03 to 0.05 eV off (4 to 8%). At 26 bonds in films, none of them a sulphide or selenide, our second DFT code agreed in r²SCAN+rVV10 to about 0.01 eV (1 to 2%). So did a 2×2×2 mesh, but for In₂O₃ and silicon's Si–Si, where it was 0.05 to 0.08 eV higher (3 to 13%). The search can miss the molecule's lowest pose near a bond, which leaves a barrier too low. The rest is by the learned potential. In a cell twice as wide, tops moved by 0.05 eV on average (3%) and products by 0.08 eV (13%), mostly down. The choice of random bonds leaves a typical value unsure by about 0.2 eV (11% of a top, and 27% of an energy of reaction), and a lowest value depends on these cells' few most strained bonds. In eight cases of silicon's compounds with no metal, a search with twice the effort moved no lowest or median top or energy of reaction by over 0.07 eV (7% of their mean size).", "definitions": "The molecule H–Y splits across one of the film's bonds M–X, to give M–Y and X–H. Here M is Si, X is O, and Y is the molecule's S. Energies over the free gas include the strain of making room in a cell of fixed volume, which a surface would spare, and which can outweigh the bonds' own energies in a dense film or for a large molecule. The molecule reacts alone, inside the film. A second molecule, a surface, a charge or a radical can lower the barrier greatly. Other reactions, as where H goes to an atom that isn't bonded to M, weren't searched, and may be easier or end lower. These products too may lie lower once they have moved further apart. The top is the path's highest saddle, and the barrier counts from the lowest minimum found before it, which is usually the intact molecule near the bond or bound to M. Its way through the film to that minimum isn't included, and may be the slower step. The potential also proposed other forms of the molecule and of the products near the path's two ends, and the ways between those and the path weren't followed. The energy of reaction is that of the products' lowest form found. Where the film relaxed lower once the gas was taken away, energies count from that. Rates are for one bond, by harmonic transition-state theory, with no tunnelling or back reaction. Only the molecule, M, X and X's own H vibrate, none more softly than 60 cm⁻¹. A prefactor goes with the barrier as given, and so holds the zero-point term. The rate at 1 bar is the rate once there times the chance that a molecule is there, in equilibrium with an ideal gas, and free energies have each gas at 1 bar. The film needn't last at these temperatures.", "search": "The cells have 336 such bonds. The potential searched 24 at random, and 24 more whose tops or products were their cell's lowest in a quicker look at the rest. At the random ones it found a saddle at 23 and products that didn't last at 1. Those counts aren't DFT's.", "summary_eV": {"the lowest top over the free gas": {"r²SCAN+rVV10": 0.98, "r²SCAN": 1.35, "rev-vdW-DF2": 0.88, "PBE0-D3(BJ)": 0.99, "note": "With the gas taken from the path's start, the film relaxes to a form 0.16 eV over its first, so energies over the bare film may be too high by as much, and the barrier off by as much."}, "the barrier at the bond with the lowest top": {"r²SCAN+rVV10": 1.31, "r²SCAN": 1.35, "rev-vdW-DF2": 1.14, "PBE0-D3(BJ)": 1.32, "note": "With the gas taken from the path's start, the film relaxes to a form 0.16 eV over its first, so energies over the bare film may be too high by as much, and the barrier off by as much."}, "the lowest energy of reaction": {"r²SCAN+rVV10": 0.06, "r²SCAN": 0.4, "rev-vdW-DF2": 0.15, "PBE0-D3(BJ)": 0.02}, "a typical top over the free gas": {"r²SCAN+rVV10": 2.18, "r²SCAN": 2.54, "rev-vdW-DF2": 2.16, "PBE0-D3(BJ)": 2.15, "note": "It's over 3 bonds."}, "a typical barrier": {"r²SCAN+rVV10": 2.01, "r²SCAN": 2.01, "rev-vdW-DF2": 1.86, "PBE0-D3(BJ)": 1.98, "note": "It's over 3 bonds."}, "a typical energy of reaction": {"r²SCAN+rVV10": 1.37, "r²SCAN": 1.73, "rev-vdW-DF2": 1.38, "PBE0-D3(BJ)": 1.34, "note": "It's over 3 bonds."}}, "methods_agree_on": {"the sign of the lowest energy of reaction": true, "the sign of a typical energy of reaction": true, "the order of the bonds' tops": true, "the order of their energies of reaction": true}, "bonds": [{"cell": 1, "atoms_M_and_X": [16, 84], "chosen_for": "a low top", "outcome": "The path has one saddle. The barrier counts from another minimum of the molecule's, which lies 0.06 eV under the path's start. That minimum was found close by in another search, which may not be among these runs. The products' lowest form is 0.11 eV under the path's own end.", "over_the_free_gas_and_the_bare_film_eV": {"before the top": {"r²SCAN+rVV10": -0.34, "r²SCAN": 0.0, "rev-vdW-DF2": -0.27, "PBE0-D3(BJ)": -0.33}, "top": {"r²SCAN+rVV10": 0.98, "r²SCAN": 1.35, "rev-vdW-DF2": 0.88, "PBE0-D3(BJ)": 0.99}, "products": {"r²SCAN+rVV10": 0.09, "r²SCAN": 0.45, "rev-vdW-DF2": 0.1, "PBE0-D3(BJ)": 0.03}}, "barrier_eV": {"r²SCAN+rVV10": 1.31, "r²SCAN": 1.35, "rev-vdW-DF2": 1.14, "PBE0-D3(BJ)": 1.32}, "r²SCAN+rVV10": {"zero-point_energies_to_add_eV": {"before the top": 0.07, "top": 0.07, "products": 0.15}, "top's_imaginary_wavenumber_with_the_rest_of_the_film_held_per_cm": 149, "bare_film": {"M's_neighbours_Å": "O 1.61, O 1.61, O 1.62, O 1.66", "X's_neighbours_Å": "P 1.57, Si 1.66", "angles_at_X_from_M_degrees": [123], "distances_Å": {"M–X": 1.66}, "Bader_charges": {"M": 3.26, "X": -1.59}, "gap_at_Γ_eV": {"r²SCAN+rVV10": 5.78, "PBE0-D3(BJ)": 7.81}}, "before the top": {"distances_Å": {"M–X": 1.65, "M–Y": 3.98, "Y–H": 1.34, "X–H": 2.79}, "Bader_charges": {"M": 3.26, "X": -1.59, "Y": 0.07, "H": 0.02}, "Y's_neighbours_Å": "H 1.34, H 1.34", "gap_at_Γ_eV": {"r²SCAN+rVV10": 4.23, "PBE0-D3(BJ)": 5.95}}, "top": {"distances_Å": {"M–X": 2.87, "M–Y": 2.27, "Y–H": 1.36, "X–H": 2.05}, "Bader_charges": {"M": 3.14, "X": -1.49, "Y": -0.13, "H": 0.14}, "other_bonds_changed": {"made": {"B–O": 1}}, "gap_at_Γ_eV": {"r²SCAN+rVV10": 5.3, "PBE0-D3(BJ)": 7.31}}, "products": {"distances_Å": {"M–X": 3.05, "M–Y": 2.11, "Y–H": 3.84, "X–H": 0.99}, "Bader_charges": {"M": 3.12, "X": -1.45, "Y": -0.7, "H": 0.68}, "Y's_neighbours_Å": "H 1.35, Si 2.11", "other_bonds_changed": {"made": {"B–O": 1}}, "gap_at_Γ_eV": {"r²SCAN+rVV10": 4.98, "PBE0-D3(BJ)": 6.7}}, "atoms_about_M_at_the_top_Å": "Si(M) 0.00 0.00 0.00; O 0.58 -0.41 1.43; O 0.23 -1.16 -1.07; O 0.60 1.44 -0.45; S(Y) -2.12 0.74 0.37; B 0.26 1.99 -1.66; H(H) -2.59 -0.51 0.58; H -2.45 0.82 -0.94; O -0.58 1.21 -2.43; O(X) -1.59 -2.29 0.69; O -1.51 -0.55 2.95; O -2.83 -2.14 -1.47; P -2.75 -2.80 -0.06; O 0.46 -3.86 -0.77; O -4.09 -2.30 0.64; O -2.86 -4.31 -0.26", "rates": {"25 °C": {"log10_prefactor_per_s": 12.0, "log10_rate_once_there_per_s": -10.2, "log10_rate_at_1_bar_per_s": -13.1, "its_range_over_the_methods": [-19.3, -11.4], "free_energy_of_reaction_eV": 0.71}, "400 °C": {"log10_prefactor_per_s": 12.0, "log10_rate_once_there_per_s": 2.2, "log10_rate_at_1_bar_per_s": -3.2, "its_range_over_the_methods": [-6.0, -2.4], "free_energy_of_reaction_eV": 1.33}, "900 °C": {"log10_prefactor_per_s": 12.0, "log10_rate_once_there_per_s": 6.3, "log10_rate_at_1_bar_per_s": 0.4, "its_range_over_the_methods": [-1.2, 0.8], "free_energy_of_reaction_eV": 2.12}}}, "doubts": ["Some of these results are doubtful; see the notes after them."], "notes_on_the_results": {"doubts": ["With the gas taken from the path's start, the film relaxes to a form 0.16 eV over its first, so energies over the bare film may be too high by as much, and the barrier off by as much."]}}, {"cell": 1, "atoms_M_and_X": [28, 45], "chosen_for": "a low top", "outcome": "The path has one saddle. The products' lowest form is 0.06 eV under the path's own end.", "over_the_free_gas_and_the_bare_film_eV": {"before the top": {"r²SCAN+rVV10": -0.33, "r²SCAN": 0.0, "rev-vdW-DF2": -0.28, "PBE0-D3(BJ)": -0.33}, "top": {"r²SCAN+rVV10": 1.14, "r²SCAN": 1.47, "rev-vdW-DF2": 1.03, "PBE0-D3(BJ)": 1.12}, "products": {"r²SCAN+rVV10": 0.54, "r²SCAN": 0.86, "rev-vdW-DF2": 0.54, "PBE0-D3(BJ)": 0.46}}, "barrier_eV": {"r²SCAN+rVV10": 1.46, "r²SCAN": 1.46, "rev-vdW-DF2": 1.31, "PBE0-D3(BJ)": 1.44}, "r²SCAN+rVV10": {"zero-point_energies_to_add_eV": {"before the top": 0.06, "top": -0.01, "products": 0.13}, "top's_imaginary_wavenumber_with_the_rest_of_the_film_held_per_cm": 793, "bare_film": {"M's_neighbours_Å": "O 1.61, O 1.61, O 1.62, O 1.63", "X's_neighbours_Å": "Si 1.62, Si 1.62", "angles_at_X_from_M_degrees": [144], "distances_Å": {"M–X": 1.62}, "Bader_charges": {"M": 3.27, "X": -1.63}, "gap_at_Γ_eV": {"r²SCAN+rVV10": 5.78, "PBE0-D3(BJ)": 7.81}}, "before the top": {"distances_Å": {"M–X": 1.62, "M–Y": 3.92, "Y–H": 1.34, "X–H": 3.49}, "Bader_charges": {"M": 3.27, "X": -1.64, "Y": 0.07, "H": 0.01}, "Y's_neighbours_Å": "H 1.34, H 1.34", "gap_at_Γ_eV": {"r²SCAN+rVV10": 4.25, "PBE0-D3(BJ)": 5.97}}, "top": {"distances_Å": {"M–X": 1.86, "M–Y": 2.33, "Y–H": 1.55, "X–H": 1.28}, "Bader_charges": {"M": 3.15, "X": -1.53, "Y": -0.45, "H": 0.43}, "gap_at_Γ_eV": {"r²SCAN+rVV10": 5.54, "PBE0-D3(BJ)": 7.47}}, "products": {"distances_Å": {"M–X": 2.56, "M–Y": 2.11, "Y–H": 3.57, "X–H": 0.97}, "Bader_charges": {"M": 3.11, "X": -1.48, "Y": -0.66, "H": 0.67}, "Y's_neighbours_Å": "H 1.34, Si 2.11", "gap_at_Γ_eV": {"r²SCAN+rVV10": 4.87, "PBE0-D3(BJ)": 6.6}}, "atoms_about_M_at_the_top_Å": "Si(M) 0.00 0.00 0.00; O -0.45 -1.56 -0.10; O -0.90 0.93 -1.01; O -0.87 0.51 1.39; O(X) 1.28 -0.21 -1.34; H(H) 2.15 -0.07 -0.41; S(Y) 2.04 0.32 1.09; B -1.40 -2.37 0.42; H 2.17 1.61 0.71; Si -0.69 2.44 -1.52; Si 1.82 -0.30 -2.87; O 0.81 0.16 -4.03; O 3.11 -2.62 -0.89; O 2.23 -1.82 -3.18; O 3.10 0.67 -2.90", "rates": {"25 °C": {"log10_prefactor_per_s": 13.2, "log10_rate_once_there_per_s": -11.5, "log10_rate_at_1_bar_per_s": -14.2, "its_range_over_the_methods": [-19.8, -12.5], "free_energy_of_reaction_eV": 1.13}, "400 °C": {"log10_prefactor_per_s": 12.5, "log10_rate_once_there_per_s": 1.5, "log10_rate_at_1_bar_per_s": -3.5, "its_range_over_the_methods": [-6.0, -2.7], "free_energy_of_reaction_eV": 1.72}, "900 °C": {"log10_prefactor_per_s": 12.3, "log10_rate_once_there_per_s": 6.0, "log10_rate_at_1_bar_per_s": 0.4, "its_range_over_the_methods": [-1.0, 0.8], "free_energy_of_reaction_eV": 2.45}}}}, {"cell": 2, "atoms_M_and_X": [7, 100], "chosen_for": "being typical", "outcome": "The path has one saddle. The barrier counts from another minimum of the molecule's, which lies 0.79 eV under the path's start. The products' lowest form is 0.29 eV under the path's own end.", "over_the_free_gas_and_the_bare_film_eV": {"before the top": {"r²SCAN+rVV10": 0.49, "r²SCAN": 0.86, "rev-vdW-DF2": 0.71, "PBE0-D3(BJ)": 0.48}, "top": {"r²SCAN+rVV10": 2.25, "r²SCAN": 2.62, "rev-vdW-DF2": 2.17, "PBE0-D3(BJ)": 2.28}, "products": {"r²SCAN+rVV10": 1.16, "r²SCAN": 1.55, "rev-vdW-DF2": 1.14, "PBE0-D3(BJ)": 1.16}}, "barrier_eV": {"r²SCAN+rVV10": 1.75, "r²SCAN": 1.77, "rev-vdW-DF2": 1.46, "PBE0-D3(BJ)": 1.79}, "r²SCAN+rVV10": {"zero-point_energies_to_add_eV": {"before the top": 0.1, "top": 0.01, "products": 0.15}, "top's_imaginary_wavenumber_with_the_rest_of_the_film_held_per_cm": 909, "bare_film": {"M's_neighbours_Å": "O 1.60, O 1.62, O 1.62, O 1.63", "X's_neighbours_Å": "Si 1.62, Si 1.62", "angles_at_X_from_M_degrees": [136], "distances_Å": {"M–X": 1.62}, "Bader_charges": {"M": 3.26, "X": -1.63}, "gap_at_Γ_eV": {"r²SCAN+rVV10": 5.71, "PBE0-D3(BJ)": 7.73}}, "before the top": {"distances_Å": {"M–X": 1.62, "M–Y": 4.4, "Y–H": 1.34, "X–H": 3.19}, "Bader_charges": {"M": 3.26, "X": -1.64, "Y": 0.06, "H": -0.01}, "Y's_neighbours_Å": "H 1.34, H 1.34", "gap_at_Γ_eV": {"r²SCAN+rVV10": 4.7, "PBE0-D3(BJ)": 6.45}}, "top": {"distances_Å": {"M–X": 1.97, "M–Y": 2.2, "Y–H": 1.55, "X–H": 1.28}, "Bader_charges": {"M": 3.16, "X": -1.5, "Y": -0.7, "H": 0.42}, "gap_at_Γ_eV": {"r²SCAN+rVV10": 5.13, "PBE0-D3(BJ)": 6.92}}, "products": {"distances_Å": {"M–X": 2.95, "M–Y": 2.07, "Y–H": 3.49, "X–H": 0.97}, "Bader_charges": {"M": 3.13, "X": -1.46, "Y": -0.81, "H": 0.66}, "Y's_neighbours_Å": "H 1.36, Si 2.07", "gap_at_Γ_eV": {"r²SCAN+rVV10": 4.54, "PBE0-D3(BJ)": 6.27}}, "atoms_about_M_at_the_top_Å": "Si(M) 0.00 0.00 0.00; O -0.69 1.29 -0.72; O 1.61 0.12 0.35; O -0.60 0.18 1.57; O(X) 0.59 -0.74 -1.74; H(H) -0.48 -1.42 -1.54; S(Y) -1.16 -1.85 -0.22; H -2.43 -1.30 -0.13; Si -0.05 -0.54 2.89; Si 2.41 0.36 1.73; Si 1.69 -1.90 -2.03; O -2.14 0.53 -2.81; O 1.47 -3.17 -1.05; O 3.21 -1.40 -1.83; O -3.95 -1.03 0.34; O -2.18 -2.07 -3.21; Si -1.96 -0.63 -3.91; O 1.42 -2.31 -3.58; O -0.48 -0.64 -4.53; O -0.55 -4.78 -0.31; O -2.87 -3.56 -1.55", "rates": {"25 °C": {"log10_prefactor_per_s": 13.8, "log10_rate_once_there_per_s": -15.8, "log10_rate_at_1_bar_per_s": -33.9, "its_range_over_the_methods": [-40.2, -32.6], "free_energy_of_reaction_eV": 1.8}, "400 °C": {"log10_prefactor_per_s": 12.9, "log10_rate_once_there_per_s": -0.2, "log10_rate_at_1_bar_per_s": -12.7, "its_range_over_the_methods": [-15.5, -12.2], "free_energy_of_reaction_eV": 2.44}, "900 °C": {"log10_prefactor_per_s": 12.6, "log10_rate_once_there_per_s": 5.1, "log10_rate_at_1_bar_per_s": -5.3, "its_range_over_the_methods": [-6.9, -5.0], "free_energy_of_reaction_eV": 3.25}}}}, {"cell": 2, "atoms_M_and_X": [10, 104], "chosen_for": "being typical", "outcome": "The path has one saddle. The barrier counts from another minimum of the molecule's, which lies 0.13 eV under the path's start. With the rest of the film held, the reacting atoms have no unstable vibration at the top, so their softest stands in for it, and any rate is rougher.", "over_the_free_gas_and_the_bare_film_eV": {"before the top": {"r²SCAN+rVV10": 0.36, "r²SCAN": 0.73, "rev-vdW-DF2": 0.48, "PBE0-D3(BJ)": 0.37}, "top": {"r²SCAN+rVV10": 2.1, "r²SCAN": 2.44, "rev-vdW-DF2": 2.13, "PBE0-D3(BJ)": 2.03}, "products": {"r²SCAN+rVV10": 1.59, "r²SCAN": 1.95, "rev-vdW-DF2": 1.64, "PBE0-D3(BJ)": 1.58}}, "barrier_eV": {"r²SCAN+rVV10": 1.73, "r²SCAN": 1.72, "rev-vdW-DF2": 1.65, "PBE0-D3(BJ)": 1.65}, "r²SCAN+rVV10": {"zero-point_energies_to_add_eV": {"before the top": 0.09, "top": 0.11, "products": 0.15}, "bare_film": {"M's_neighbours_Å": "O 1.60, O 1.61, O 1.62, O 1.62", "X's_neighbours_Å": "Si 1.61, Si 1.62", "angles_at_X_from_M_degrees": [143], "distances_Å": {"M–X": 1.62}, "Bader_charges": {"M": 3.27, "X": -1.63}, "gap_at_Γ_eV": {"r²SCAN+rVV10": 5.71, "PBE0-D3(BJ)": 7.73}}, "before the top": {"distances_Å": {"M–X": 1.62, "M–Y": 3.36, "Y–H": 1.34, "X–H": 4.11}, "Bader_charges": {"M": 3.28, "X": -1.63, "Y": 0.08, "H": -0.02}, "Y's_neighbours_Å": "H 1.34, H 1.34", "gap_at_Γ_eV": {"r²SCAN+rVV10": 4.45, "PBE0-D3(BJ)": 6.17}}, "top": {"distances_Å": {"M–X": 2.01, "M–Y": 2.26, "Y–H": 2.03, "X–H": 1.01}, "Bader_charges": {"M": 3.14, "X": -1.5, "Y": -0.57, "H": 0.63}, "gap_at_Γ_eV": {"r²SCAN+rVV10": 4.67, "PBE0-D3(BJ)": 6.4}}, "products": {"distances_Å": {"M–X": 2.77, "M–Y": 2.11, "Y–H": 3.46, "X–H": 0.98}, "Bader_charges": {"M": 3.12, "X": -1.46, "Y": -0.62, "H": 0.66}, "Y's_neighbours_Å": "H 1.35, Si 2.11", "gap_at_Γ_eV": {"r²SCAN+rVV10": 4.97, "PBE0-D3(BJ)": 6.69}}, "atoms_about_M_at_the_top_Å": "Si(M) 0.00 0.00 0.00; O -0.99 -1.10 -0.66; O 0.52 1.16 -1.02; O -1.06 1.00 0.80; O(X) 0.27 -0.88 1.79; S(Y) 1.92 -1.13 -0.35; H(H) 1.04 -1.44 1.45; H 2.76 -0.08 -0.28; Si 0.62 -0.33 3.32; O 0.02 -3.53 -0.39; O -0.56 0.64 3.76; O 2.09 0.35 3.28; O 0.74 -1.64 4.23; O 4.19 -2.32 -1.89", "rates": {"25 °C": {"log10_prefactor_per_s": 11.6, "log10_rate_once_there_per_s": -17.7, "log10_rate_at_1_bar_per_s": -32.9, "its_range_over_the_methods": [-38.7, -31.7], "free_energy_of_reaction_eV": 2.22}, "400 °C": {"log10_prefactor_per_s": 11.8, "log10_rate_once_there_per_s": -1.2, "log10_rate_at_1_bar_per_s": -12.1, "its_range_over_the_methods": [-14.7, -11.6], "free_energy_of_reaction_eV": 2.83}, "900 °C": {"log10_prefactor_per_s": 11.8, "log10_rate_once_there_per_s": 4.4, "log10_rate_at_1_bar_per_s": -4.9, "its_range_over_the_methods": [-6.4, -4.6], "free_energy_of_reaction_eV": 3.6}}}}, {"cell": 3, "atoms_M_and_X": [8, 73], "chosen_for": "low products", "outcome": "The path has one saddle. The barrier counts from another minimum of the molecule's, which lies 0.06 eV under the path's start.", "over_the_free_gas_and_the_bare_film_eV": {"before the top": {"r²SCAN+rVV10": -0.39, "r²SCAN": -0.06, "rev-vdW-DF2": -0.3, "PBE0-D3(BJ)": -0.38}, "top": {"r²SCAN+rVV10": 2.01, "r²SCAN": 2.36, "rev-vdW-DF2": 1.89, "PBE0-D3(BJ)": 2.05}, "products": {"r²SCAN+rVV10": 0.06, "r²SCAN": 0.4, "rev-vdW-DF2": 0.15, "PBE0-D3(BJ)": 0.02}}, "barrier_eV": {"r²SCAN+rVV10": 2.4, "r²SCAN": 2.42, "rev-vdW-DF2": 2.19, "PBE0-D3(BJ)": 2.43}, "r²SCAN+rVV10": {"zero-point_energies_to_add_eV": {"before the top": 0.07, "top": 0.02, "products": 0.16}, "top's_imaginary_wavenumber_with_the_rest_of_the_film_held_per_cm": 343, "bare_film": {"M's_neighbours_Å": "O 1.60, O 1.60, O 1.61, O 1.63", "X's_neighbours_Å": "B 1.37, Si 1.60", "angles_at_X_from_M_degrees": [140], "distances_Å": {"M–X": 1.6}, "Bader_charges": {"M": 3.28, "X": -1.62}, "gap_at_Γ_eV": {"r²SCAN+rVV10": 5.61, "PBE0-D3(BJ)": 7.63}}, "before the top": {"distances_Å": {"M–X": 1.6, "M–Y": 4.25, "Y–H": 1.34, "X–H": 2.91}, "Bader_charges": {"M": 3.28, "X": -1.63, "Y": 0.07, "H": -0.03}, "Y's_neighbours_Å": "H 1.34, H 1.35", "gap_at_Γ_eV": {"r²SCAN+rVV10": 4.56, "PBE0-D3(BJ)": 6.28}}, "top": {"distances_Å": {"M–X": 1.86, "M–Y": 2.55, "Y–H": 1.66, "X–H": 1.14}, "Bader_charges": {"M": 3.14, "X": -1.52, "Y": -0.48, "H": 0.52}, "gap_at_Γ_eV": {"r²SCAN+rVV10": 4.85, "PBE0-D3(BJ)": 6.55}}, "products": {"distances_Å": {"M–X": 4.94, "M–Y": 2.1, "Y–H": 3.72, "X–H": 0.99}, "Bader_charges": {"M": 3.14, "X": -1.5, "Y": -0.65, "H": 0.68}, "Y's_neighbours_Å": "H 1.35, Si 2.10", "gap_at_Γ_eV": {"r²SCAN+rVV10": 5.14, "PBE0-D3(BJ)": 6.89}}, "atoms_about_M_at_the_top_Å": "Si(M) 0.00 0.00 0.00; O 0.54 -0.29 1.52; O 1.01 1.09 -0.71; O -1.39 0.79 0.38; O(X) 0.87 -1.51 -0.64; H(H) 0.00 -1.72 -1.34; S(Y) -1.29 -0.90 -2.01; B 2.02 -1.45 -1.48; H -2.24 -1.49 -1.26; O 1.84 -1.34 -2.81; O 3.22 -1.63 -0.88; O 0.04 -4.32 -0.10", "rates": {"25 °C": {"log10_prefactor_per_s": 12.6, "log10_rate_once_there_per_s": -27.9, "log10_rate_at_1_bar_per_s": -29.7, "its_range_over_the_methods": [-35.6, -27.6], "free_energy_of_reaction_eV": 0.69}, "400 °C": {"log10_prefactor_per_s": 12.0, "log10_rate_once_there_per_s": -5.9, "log10_rate_at_1_bar_per_s": -10.6, "its_range_over_the_methods": [-13.2, -9.7], "free_energy_of_reaction_eV": 1.31}, "900 °C": {"log10_prefactor_per_s": 11.9, "log10_rate_once_there_per_s": 1.5, "log10_rate_at_1_bar_per_s": -3.9, "its_range_over_the_methods": [-5.4, -3.3], "free_energy_of_reaction_eV": 2.1}}}}, {"cell": 3, "atoms_M_and_X": [17, 105], "chosen_for": "being typical", "outcome": "The path has one saddle.", "over_the_free_gas_and_the_bare_film_eV": {"before the top": {"r²SCAN+rVV10": -0.35, "r²SCAN": -0.02, "rev-vdW-DF2": -0.29, "PBE0-D3(BJ)": -0.35}, "top": {"r²SCAN+rVV10": 2.19, "r²SCAN": 2.54, "rev-vdW-DF2": 2.17, "PBE0-D3(BJ)": 2.16}, "products": {"r²SCAN+rVV10": 1.34, "r²SCAN": 1.7, "rev-vdW-DF2": 1.36, "PBE0-D3(BJ)": 1.28}}, "barrier_eV": {"r²SCAN+rVV10": 2.54, "r²SCAN": 2.56, "rev-vdW-DF2": 2.46, "PBE0-D3(BJ)": 2.5}, "r²SCAN+rVV10": {"zero-point_energies_to_add_eV": {"before the top": 0.06, "top": 0.07, "products": 0.14}, "top's_imaginary_wavenumber_with_the_rest_of_the_film_held_per_cm": 200, "bare_film": {"M's_neighbours_Å": "O 1.61, O 1.61, O 1.61, O 1.61", "X's_neighbours_Å": "Si 1.60, Si 1.61", "angles_at_X_from_M_degrees": [150], "distances_Å": {"M–X": 1.61}, "Bader_charges": {"M": 3.27, "X": -1.63}, "gap_at_Γ_eV": {"r²SCAN+rVV10": 5.61, "PBE0-D3(BJ)": 7.63}}, "before the top": {"distances_Å": {"M–X": 1.61, "M–Y": 4.59, "Y–H": 1.34, "X–H": 4.03}, "Bader_charges": {"M": 3.27, "X": -1.63, "Y": 0.09, "H": -0.04}, "Y's_neighbours_Å": "H 1.34, H 1.34", "gap_at_Γ_eV": {"r²SCAN+rVV10": 4.7, "PBE0-D3(BJ)": 6.43}}, "top": {"distances_Å": {"M–X": 1.85, "M–Y": 2.37, "Y–H": 1.79, "X–H": 1.09}, "Bader_charges": {"M": 3.19, "X": -1.52, "Y": -0.58, "H": 0.57}, "gap_at_Γ_eV": {"r²SCAN+rVV10": 4.95, "PBE0-D3(BJ)": 6.67}}, "products": {"distances_Å": {"M–X": 3.38, "M–Y": 2.1, "Y–H": 2.6, "X–H": 0.97}, "Bader_charges": {"M": 3.14, "X": -1.46, "Y": -0.73, "H": 0.65}, "Y's_neighbours_Å": "H 1.34, Si 2.10", "gap_at_Γ_eV": {"r²SCAN+rVV10": 5.35, "PBE0-D3(BJ)": 7.12}}, "atoms_about_M_at_the_top_Å": "Si(M) 0.00 0.00 0.00; O -1.53 -0.48 -0.24; O 0.48 1.38 -0.72; O -0.16 0.59 1.54; O(X) 1.11 -1.31 0.70; H(H) 0.97 -1.88 -0.22; S(Y) 0.59 -1.33 -1.87; H 1.84 -0.86 -1.92; Si 2.77 -1.26 0.92; O 3.19 0.25 0.49; O -1.68 -3.05 0.45; O 3.31 -2.33 -0.13; O 3.12 -1.61 2.42; O -1.65 -1.43 -3.68", "rates": {"25 °C": {"log10_prefactor_per_s": 11.5, "log10_rate_once_there_per_s": -31.5, "log10_rate_at_1_bar_per_s": -33.8, "its_range_over_the_methods": [-39.7, -33.2], "free_energy_of_reaction_eV": 1.96}, "400 °C": {"log10_prefactor_per_s": 11.2, "log10_rate_once_there_per_s": -7.8, "log10_rate_at_1_bar_per_s": -12.7, "its_range_over_the_methods": [-15.3, -12.4], "free_energy_of_reaction_eV": 2.58}, "900 °C": {"log10_prefactor_per_s": 11.1, "log10_rate_once_there_per_s": 0.2, "log10_rate_at_1_bar_per_s": -5.3, "its_range_over_the_methods": [-6.8, -5.1], "free_energy_of_reaction_eV": 3.35}}}}], "run_times": ["r²SCAN+rVV10 relaxation of the film alone, in VASP, 3 runs (113 atoms): 338 to 734 s each on 16 vCPUs (AMD EPYC, Intel Xeon).", "a search for the reaction's paths with the learned potential PET-MAD and D3(BJ), 3 runs (116 atoms): 4,242 to 4,495 s each on 8 vCPUs (Intel Xeon).", "r²SCAN+rVV10 search for the saddle and its two sides, in VASP, with the learned potential PET-MAD choosing the steps, 6 runs (116 atoms): 2,056 to 2,936 s each on 16 vCPUs (AMD EPYC, Intel Xeon).", "r²SCAN+rVV10 relaxation of the products, in VASP, with the learned potential PET-MAD choosing the steps, 6 runs (116 atoms): 224 to 651 s each on 16 vCPUs (AMD EPYC, Intel Xeon).", "single points in r²SCAN+rVV10, then rev-vdW-DF2, then r²SCAN, then PBE0-D3(BJ), in VASP, 22 runs (3 to 116 atoms): 213 to 2,391 s each on 16 vCPUs (AMD EPYC, Intel Xeon).", "r²SCAN+rVV10 vibrations of the reacting atoms, by finite differences, in VASP, 24 runs (113 to 116 atoms): 525 to 2,156 s each on 16 vCPUs (AMD EPYC, Intel Xeon).", "r²SCAN+rVV10 single points with no spin, opposed spins and as a triplet, in VASP, 12 runs (116 atoms): 694 to 4,240 s each on 16 vCPUs (AMD EPYC, Intel Xeon).", "r²SCAN+rVV10 relaxation of the film once the gas is taken out, in VASP, with the learned potential PET-MAD choosing the steps, 6 runs (113 atoms): 236 to 429 s each on 16 vCPUs (AMD EPYC, Intel Xeon).", "r²SCAN+rVV10 relaxation and vibrations of the free gas, in VASP (3 atoms): 383 s on 16 vCPUs (AMD EPYC)."]}